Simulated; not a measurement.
{"formula": "SrFeCmHfO6", "space_group": "F-43m", "property": "refractive index and optical absorption", "method": {"name": "r²SCAN+U by independent particles, moved to HSE06's gap, without excitons, local fields, phonons or spin–orbit coupling", "program": "dft", "known_error": "We have no test on magnets, and in our tests on 54 other crystals with direct gaps over 1.2 eV, it missed the refractive index measured below the gap by 3% on average."}, "notes": ["Spin–orbit coupling, which is left out, narrows the band gap by an estimated 0.27 eV, and may move the onsets by as much.", "The onsets share the error of HSE06's gap. We have no test on such magnets, and in our tests on four magnetic dioxides of actinides HSE06 missed the measured gap by 0.3 eV on average.", "The remaining notes are on the crystal's structure and ground state.", "Nearly all the compounds of Cm from which the hull is built are copies of like elements' compounds, so a missing competing phase is likelier than usual.", "In our tests on oxides, the gap in r²SCAN with a U missed measured ones by 0.5 eV on average, and was about as often too wide as too narrow.", "With spin–orbit coupling a gap in r²SCAN+U is usually too narrow, so it needn't be nearer the real one than the gap without.", "r²SCAN+U can choose the wrong magnetic order, or give one to a crystal that really has none."], "caution": "Some of these results are doubtful; see the notes after them.", "structure": {"cell": {"a": 8.01}, "sites": [["Sr", "4a", 0, 0, 0], ["Fe", "4c", 0.25, 0.25, 0.25], ["Cm", "4b", 0.5, 0.5, 0.5], ["Hf", "4d", 0.75, 0.75, 0.75], ["O", "24g", 0.0037, 0.25, 0.25]], "relaxed_in": "r²SCAN+U (U = 2.5 eV on Fe)", "starting_structure": "a guess, made by putting other elements into another crystal's structure, with its cell estimated from like compounds, by learned potentials and a fit to DFT's volumes"}, "values": {"refractive_index_at_long_wavelengths": 2.12, "electronic_permittivity": 4.49, "refractive_index_at_589_nm": 2.17, "abbe_number": 28, "onset_of_direct_absorption_at_1_per_μm_eV": 3.81, "onset_above_band_gap_eV": 0.08, "onset_of_direct_absorption_at_10_per_μm_eV": 5.0, "direct_absorption_at_589_nm_per_μm": 0, "efficiency_of_an_ideal_solar_cell_0.5_μm_thick_by_direct_absorption_percent": 0.3}, "ground_state": {"method": "r²SCAN+U", "program": "dft", "energy_above_hull_meV_per_atom": 177, "magnetic_order": "antiferromagnetic"}, "notes_on_the_results": {"notes": ["Every transition is moved up by 1.33 eV, which makes the least direct gap 3.74 eV, as in HSE06. That is also its band gap, to within 0.02 eV.", "The transition across r²SCAN+U's least direct gap is weak: its Kane energy 2|p|²/m is 0.08 eV, as a mean over polarisations. That is summed over the 2 transitions within about 0.03 eV of the lowest. The first transition at that point whose mean Kane energy is 1 eV or more lies 1.70 eV higher.", "The polarisations' onsets lie close together: their spread, from where one reaches 1 per μm to where all do, is 0.04 eV.", "Up to 11 eV, the mean ε₂, smoothed by 0.1 eV, has peaks of 0.35 at 3.9 eV, 7.2 at 5.8 eV, 5.2 at 7.1 eV and 6.1 at 9.1 eV.", "In a magnet one shift for all transitions is crude, and those within an ion's own shell, which colour many such crystals, are missing. Its magnetic order, with its orbitals, has less symmetry than the given structure, and so adds to any difference between polarisations. Domains, or warmth, would average that part out. If p, d or f levels of Cm form a band edge, spin–orbit coupling mixes them, which can brighten a weak or forbidden transition, though not one that parity forbids. r²SCAN+U misplaces the f levels of Cm, so the transitions from or to them are unreliable.", "The order of its spins splits polarisations that the given structure makes alike, so the spread of the onsets is unsure, and the birefringence may owe something to that order."]}, "run_times": {"this_property": ["HSE06 single point with band energies (20 atoms, 32 k-points, bands at 2 k-points, spin-polarised): 4.0 min on 16 vCPUs (Intel Xeon).", "r²SCAN+U single point with independent-particle optics, 2 runs (20 atoms, 256 k-points, spin-polarised): 99 s (1 k-point for the optics, 83 empty bands) and 18 min (111 empty bands, k·p interpolation between the k-points) on 16 vCPUs (Intel Xeon).", "Together these used 6.4 vCPU-hours."]}}